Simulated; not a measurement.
{"formula": "SrMnGe", "space_group": "P4/nmm", "property": "core-level binding energy in X-ray photoemission", "of": {"line": "Mn 2p3/2"}, "method": {"name": "HSE06 without the valence electrons' spin–orbit coupling, with a core electron taken out of one atom in a supercell of 96 atoms, and the valence electrons relaxed (ΔSCF)", "program": "dft", "known_error": "In our tests without moments, this calculation in HSE06 put 15 measured lines of elements past Ti too low by 0.4 to 2.8 eV, so only differences between one element's crystals should be set against measurements."}, "notes": ["The spins were started in the crystal's antiferromagnetic order. The calculated moment on Mn, if it is real, would split the line into a multiplet. The hole's spin is lined up with it in the cheaper way, and only that one energy is given. Whether the hole leaves its atom in the same spin state isn't checked.", "Counted from the valence band's top, an energy tells as much of that top as of the atom's charge, and a spectrum that is counted from the Fermi level would lie higher.", "The energies are the calculation's own, with no measured line to set their scale. In the supercell, the DFT code's search for a lower state of the electrons was off. Satellites, vibrations and surfaces are left out.", "The remaining notes are on the crystal's structure and ground state.", "r²SCAN can choose the wrong magnetic order, or give one to a crystal that really has none."], "caution": "Some of these results are doubtful; see the notes after them.", "structure": {"origin_choice": 2, "cell": {"a": 4.398, "c": 7.476}, "sites": [["Sr", "2c", 0.25, 0.25, 0.3294], ["Mn", "2a", 0.75, 0.25, 0], ["Ge", "2c", 0.25, 0.25, 0.7983]], "relaxed_in": "r²SCAN", "starting_structure": "a calculated one from the Materials Project"}, "values": {"binding_energy_from_the_valence_band_top_eV": null, "counted_from": "the valence band's top"}, "ground_state": {"method": "r²SCAN", "program": "dft", "energy_above_hull_meV_per_atom": 0, "magnetic_order": "antiferromagnetic"}, "notes_on_the_results": {"notes": ["The hole leaves the supercell charged, and the permittivity with which that is corrected for couldn't be calculated. So the energies are too low, by up to about 1.5 eV in a supercell of the usual size, and aren't counted as this crystal's values. The range over the sites needs no such correction.", "These are the figures that aren't counted. Mn 638.19 eV. The same calculation in plain r²SCAN gives 641.76 eV. Part of that difference is the core's own, and alike in all of the element's crystals.", "The remaining notes are on the crystal's structure and ground state.", "Calculated moments can open a gap as narrow as this crystal's in one that is really a metal, as r²SCAN's do in TaSe₂, though a real gap may also be wider."]}, "run_times": {"this_property": ["HSE06 single point (12 atoms, 32 k-points, spin-polarised): 34 s on 16 vCPUs (AMD EPYC).", "PBEsol+U DFPT permittivity and Born charges with their ground state, stopped by an error (12 atoms, 128 k-points, spin-polarised): 19 s on 16 vCPUs (AMD EPYC).", "HSE06 ΔSCF core-level binding energy from a ground state and a core-hole run (96 atoms, 4 k-points, spin-polarised): 5.0 h on 32 vCPUs (Intel Xeon).", "r²SCAN single point (12 atoms, 32 k-points, spin-polarised): 11 s on 4 vCPUs (AMD EPYC).", "r²SCAN ΔSCF core-level binding energy from a ground state and a core-hole run (96 atoms, 4 k-points, spin-polarised): 7.4 min on 16 vCPUs (AMD EPYC).", "Together these used 162 vCPU-hours."]}}